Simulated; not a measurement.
{"formula": "Ni2MnPtO8", "space_group": "P2/m", "property": "lattice thermal conductivity", "of": {"temperature_K": 600}, "method": {"name": "the phonons' Boltzmann equation with three-phonon, four-phonon and isotope scattering but none by electrons or spins, and wave-like tunnelling between branches, on forces from r²SCAN+U", "program": "The DFT code, phono3py 4.13 and FourPhonon 1.3, with our own scripts for the force constants", "known_error": "In our test on six metals, against the lattice's part in published calculations that have the electrons' scattering, three came within 15% and three were about 2 to 4 times too high, and four carbides and nitrides that we checked for their high values were 4 to 9 times too high."}, "notes": ["Ni and Pt are ordered here on sites with like surroundings, over which a real sample may mix them at random. The conductivity is the ordered model's. Scattering by disorder is left out, so the disordered alloy's may be several times lower, above all where it mixes unlike masses.", "The conductivity is a mean over directions, for the perfect lattice as it is at 0 K, whether or not that survives to this temperature.", "The force constants were fitted to the forces in 118 randomly displaced supercells, without the long-range forces of Born charges, which need a gap.", "The forces are those of the ferrimagnetic state that was calculated, at 0 K. Heat that the spins carry is left out, and so is their scattering of phonons. That scattering would lower the lattice's part, above all where the spins are disordered.", "The strongest bonds set the cubic forces' share, which says little of a loosely held atom.", "The carriers' medians are weighted by the heat that each mode carries, and that of the free path needn't be the product of the other two. These medians follow whichever modes still carry the heat, so more scattering can raise them.", "The carriers' speed along a direction is only its part that way, and the figures that name no direction are of the mean.", "Branches are counted from the lowest at each wavevector.", "The phonons' mesh has 693 wavevectors, and a listed mode's share of the heat is that of all its equivalent wavevectors together. The modes nearest Γ also stand for the longer waves that the mesh misses, so their shares, and those of the lowest frequencies, depend on the mesh.", "Tunnelling between branches is in the conductivity, and is left out of the shares of the heat and of the medians.", "An element's sites are numbered in the order in which the structure lists them.", "The heat capacity and the diffusivity too are the vibrations' alone.", "The supercells' electrons are smeared by 0.2 eV, which weakens any anomaly that comes from the Fermi surface.", "Wavevectors q are in the reciprocal axes of the conventional cell.", "The values leave out spin–orbit coupling.", "The remaining notes are on the crystal's structure and ground state.", "The magnetic orders were compared without spin–orbit coupling, which is strong on Pt, and can change which is lowest.", "r²SCAN+U can choose the wrong magnetic order, or give one to a crystal that really has none."], "caution": "Some of these results are doubtful; see the notes after them.", "values": {"conductivity_W_per_m_K": 7.8, "conductivity_by_axis_W_per_m_K": {"a": 6.2, "b": 9.9, "c": 7.2}, "principal_conductivities_W_per_m_K": [4.9, 8.5, 9.9], "isotopically_pure_conductivity_W_per_m_K": 7.8, "conductivity_in_100_nm_grains_W_per_m_K": 6.2, "conductivity_by_axis_within_one_100_nm_grain_W_per_m_K": {"a": 4.9, "b": 8.0, "c": 5.5}, "frequency_below_which_heat_is_carried_in_100_nm_grains_cm-1": {"50%": 108, "90%": 288}, "percent_of_heat_by_the_lowest_three_branches_in_100_nm_grains": 71, "lattice_thermal_diffusivity_mm2_per_s": 2.0, "isochoric_heat_capacity_MJ_per_m3_K": 3.96, "heat_carriers": {"median_free_path_nm": 17, "median_speed_km_per_s": 3.3, "median_lifetime_ps": 4.8, "percent_of_heat_capacity_that_carries_half_the_heat": 1.5}, "heat_carriers_along_the_best_direction": {"median_speed_km_per_s": 2.7, "median_lifetime_ps": 4.6, "percent_of_heat_capacity_that_carries_half_the_heat": 1.1}, "heat_carriers_along_the_worst_direction": {"median_speed_km_per_s": 2.0, "median_lifetime_ps": 4.3, "percent_of_heat_capacity_that_carries_half_the_heat": 1.0}, "frequency_below_which_heat_is_carried_cm-1": {"50%": 94, "90%": 251}, "percent_of_heat_by_frequency_cm-1": {"0 to 50": 17, "50 to 100": 37, "100 to 150": 24, "150 to 200": 8, "200 to 250": 4, "250 to 300": 3, "300 to 350": 2, "350 to 400": 1, "over 400": 4}, "percent_of_heat_by_branch": {"1": 26, "2": 25, "3": 26, "4": 3, "5": 3, "6": 2, "7 to 36": 14}, "modes_that_carry_the_most_heat": [{"branch": 3, "at": "q = (0, 0, 1/9)", "equivalent_wavevectors": 2, "frequency_cm-1": 50, "speed_km_per_s": 7.0, "lifetime_ps": 18, "percent_of_heat": 2.5}, {"branch": 3, "at": "q = (1/11, 0, 0)", "equivalent_wavevectors": 2, "frequency_cm-1": 39, "speed_km_per_s": 6.8, "lifetime_ps": 19, "percent_of_heat": 2.0}, {"branch": 3, "at": "q = (0, 1/7, 0)", "equivalent_wavevectors": 2, "frequency_cm-1": 55, "speed_km_per_s": 6.7, "lifetime_ps": 14, "percent_of_heat": 1.8}, {"branch": 3, "at": "q = (0, 1/7, 1/9)", "equivalent_wavevectors": 4, "frequency_cm-1": 74, "speed_km_per_s": 6.2, "lifetime_ps": 8.8, "percent_of_heat": 1.6}, {"branch": 2, "at": "q = (0, 1/7, 0)", "equivalent_wavevectors": 2, "frequency_cm-1": 32, "speed_km_per_s": 4.0, "lifetime_ps": 36, "percent_of_heat": 1.6}, {"branch": 1, "at": "q = (1/11, 0, 0)", "equivalent_wavevectors": 2, "frequency_cm-1": 23, "speed_km_per_s": 3.4, "lifetime_ps": 56, "percent_of_heat": 1.4}, {"branch": 3, "at": "q = (1/11, 1/7, 0)", "equivalent_wavevectors": 4, "frequency_cm-1": 65, "speed_km_per_s": 6.2, "lifetime_ps": 8.0, "percent_of_heat": 1.4}, {"branch": 2, "at": "q = (1/11, 1/7, 0)", "equivalent_wavevectors": 4, "frequency_cm-1": 45, "speed_km_per_s": 4.8, "lifetime_ps": 12, "percent_of_heat": 1.3}], "heat_capacity_weighted_anharmonic_linewidth_percent_of_frequency": 2.4, "cubic_forces_at_classical_thermal_displacements_percent_of_harmonic": 20, "four_phonon_percent_of_heat_carrying_phonons_scattering": 7, "tunnelling_percent_of_conductivity": 7}, "structure": {"cell": {"a": 4.325, "b": 5.929, "c": 4.492, "beta": 90.73}, "sites": [["Ni", "2i", 0, 0.2457, 0], ["Mn", "1g", 0.5, 0, 0.5], ["Pt", "1h", 0.5, 0.5, 0.5], ["O", "2m", 0.2259, 0, 0.1678], ["O", "2n", 0.2233, 0.5, 0.1613], ["O", "4o", 0.2734, 0.2417, 0.665]], "relaxed_in": "r²SCAN+U (U = 2.4 eV on Ni and 1.7 eV on Mn)", "starting_structure": "a calculated one from the Alexandria database"}, "ground_state": {"method": "r²SCAN+U", "program": "dft", "energy_above_hull_meV_per_atom": 123, "magnetic_order": "ferrimagnetic"}, "notes_on_the_results": {"notes": ["The direction of the lowest principal value lies 37° from a.", "In r²SCAN+U the crystal has no gap, or one of under 0.1 eV. Heat that electrons carry, which is most of a good metal's, is left out, and so is their scattering of phonons. In our test, InAs, InSb and black phosphorus, whose calculated gaps are under 0.1 eV, came within 13% of their measured conductivities. Cu, TiC and θ-TaN came within 15% of the lattice's part in published calculations that have that scattering, but W was 4 times as high. Al was about 2 to 3.5 times as high as published even without it. TiN, HfN, TaC and NbC, which were checked for their high values, were 4 to 9 times as high as published lattice parts.", "The conductivity would be 7% higher without four-phonon scattering, and 1% lower in the relaxation-time approximation.", "Our own correction for the longest sound waves, which phono3py's mesh samples poorly, gives 10% of the conductivity.", "The grains' walls are taken to scatter every phonon. The conductivity in grains includes 0.58 W/(m K) of tunnelling, which was calculated again with the walls' scattering added to the modes' widths. The values by axis within one grain include tunnelling.", "Tunnelling isn't calculated again for the mean values without four-phonon scattering and with one isotope of each element, but is held at 0.57 W/(m K).", "By the fitted force constants, the lowest optical mode at Γ is 145 cm⁻¹, with 100% of its kinetic energy on O (45% on O3 and 30% on O1); and the lowest mode of the waves that double the cell, at q = (0, 1/2, 0), is 91 cm⁻¹, moving the atoms mostly along a, with 66% of its kinetic energy on Pt, 19% on O and 16% on Ni. A mode can be low because its atoms are heavy, so these shares needn't show which atom is held most loosely.", "A separate calculation of its harmonic spectrum, by frozen waves, found no imaginary mode at its own wavevectors.", "The remaining notes are on the crystal's structure and ground state.", "The crystal comes out as a metal with its U, which suits insulators: a U favours moments, and an order of charges or orbitals that would open a gap can be missed."]}, "run_times": {"this_property": ["Drawing of randomly displaced supercells: 2 s on 4 vCPUs (Intel Xeon).", "r²SCAN+U single point, 122 runs (spin-polarised): from 33 s (36 atoms, 48 k-points) to 2.8 min (60 atoms, 60 k-points) on 16 vCPUs, summing to 2.5 h.", "phono3py and FourPhonon, phonon Boltzmann transport with three-phonon scattering and randomly sampled four-phonon processes, after a fit of force constants to given forces (12 atoms, 693 three-phonon q-points): 4.5 min on 16 vCPUs (Intel Xeon).", "Together these used 41 vCPU-hours."]}}